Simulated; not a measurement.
{"formula": "YPt3P", "space_group": "P4mm", "property": "Bader charges", "method": {"name": "r²SCAN, with Bader's analysis of the density", "program": "our DFT code", "known_error": "In our tests on over 100 crystals, our DFT code's and VASP's mean charges of an element differed by 0.01 e in the median, and by about 0.3 e at most, in perchlorates, where our DFT code's match a calculation with all the electrons."}, "notes": ["Sites are numbered by element in the order of the structure's list, and are given only where an element's atoms differ by 0.05 e or more.", "A Bader charge is not an oxidation state: in a salt it's usually smaller, and in an alloy it also counts how the atoms share the space.", "Our own script averages the atoms' charges, and gives any maximum of the density on a bond between two like atoms of a non-metal or metalloid to those atoms.", "Electrons between the atoms, as in an electride, count as an atom's unless the density has a maximum there.", "The values leave out spin–orbit coupling."], "structure": {"cell": {"a": 3.977, "c": 5.485}, "sites": [["Y", "1a", 0, 0, 0], ["Pt", "1b", 0.5, 0.5, 0.1596], ["Pt", "2c", 0.5, 0, 0.5193], ["P", "1b", 0.5, 0.5, 0.7526]], "relaxed_in": "r²SCAN", "starting_structure": "a calculated one, made by putting other elements into a structure from the Materials Project or the Crystallography Open Database and relaxing it with the learned potential PET-OMat"}, "values": {"mean_charges_e": {"Y": 1.9, "Pt": -0.65, "P": 0.05}, "charges_of_unlike_sites_e": {"Pt1": -1.03, "Pt2": -0.46}, "mean_basin_volumes_Å3": {"Y": 14.2, "Pt": 19.8, "P": 13.1}}, "ground_state": {"method": "r²SCAN", "program": "our DFT code", "energy_above_hull_meV_per_atom": 0, "magnetic_order": "none"}, "notes_on_the_results": {"notes": ["The remaining notes are on the crystal's structure and ground state.", "An estimate puts this formula's other structure higher. It rests on a stored DFT result in VASP's r²SCAN, shifted by a fit to the scale of our DFT code's r²SCAN. Only the shift depends on a structure that a learned potential relaxed."]}, "run_times": {"this_property": ["Our DFT code, r²SCAN single point with Bader charges (5 atoms, 972 k-points): 20 s on 4 vCPUs (AMD EPYC)."]}}